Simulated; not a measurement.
{"formula": "Ba(OH)2·H2O", "space_group": "Pmc2_1", "property": "infrared spectrum", "method": {"name": "r²SCAN+rVV10, from the harmonic vibrations at Γ and the Born charges, with the response to a field in r²SCAN", "program": "dft", "known_error": "In our tests of r²SCAN on 200 measured infrared and Raman lines of 41 crystals, half of the frequencies were within 1.6% and nine in ten within 7%, soft ones worst, but no intensity was compared with a measurement."}, "notes": ["By symmetry, the optical modes are 9A2, seen in Raman spectra alone; and 14A1 + 8B1 + 14B2, seen in both Raman and infrared spectra.", "Only a few kinds of bond are examined in naming a mode's motion, so it may also stretch others.", "The lines are at their harmonic, transverse frequencies. Stability away from Γ wasn't calculated. Intensities are areas, averaged over directions and for a mole of the formula as it's written. A relative one has the largest as 100, and is null where symmetry forbids the line. Brackets give the direction of the field that is absorbed. Only the main shares of the kinetic energy are given.", "Harmonic stretches of bonds to H lie several per cent above the real ones.", "The remaining notes are on the crystal's structure and ground state.", "The gap in r²SCAN+rVV10 is typically 20 to 30% too narrow, by our tests."], "values": {"infrared_active_lines": 36, "strongest_line_cm-1": 2852, "its_intensity_km_per_mol": 2813, "total_intensity_km_per_mol": 6843, "highest_polar_longitudinal_frequency_cm-1": 3761, "lines": [{"frequency_cm-1": 72, "symmetry": "A2", "relative_intensity": null, "raman_active": true, "kinetic_energy": "Ba 95%"}, {"frequency_cm-1": 82, "symmetry": "A1 (∥ c)", "relative_intensity": 0, "raman_active": true, "kinetic_energy": "Ba 82%, O 16%"}, {"frequency_cm-1": 110, "symmetry": "B2 (∥ b)", "relative_intensity": 0, "raman_active": true, "kinetic_energy": "O 72%, Ba 24%"}, {"frequency_cm-1": 129, "symmetry": "B2 (∥ b)", "relative_intensity": 0, "raman_active": true, "kinetic_energy": "Ba 71%, O 27%"}, {"frequency_cm-1": 140, "symmetry": "B1 (∥ a)", "relative_intensity": 3, "raman_active": true, "kinetic_energy": "O 72%, Ba 21%"}, {"frequency_cm-1": 143, "symmetry": "A1 (∥ c)", "relative_intensity": 2, "raman_active": true, "kinetic_energy": "O 72%, Ba 20%"}, {"frequency_cm-1": 152, "symmetry": "A2", "relative_intensity": null, "raman_active": true, "kinetic_energy": "O 87%", "motion": "shifts H₂O groups"}, {"frequency_cm-1": 168, "symmetry": "A1 (∥ c)", "relative_intensity": 0, "raman_active": true, "kinetic_energy": "O 86%", "motion": "shifts H₂O groups"}, {"frequency_cm-1": 180, "symmetry": "B2 (∥ b)", "relative_intensity": 2, "raman_active": true, "kinetic_energy": "O 84%", "motion": "shifts H₂O groups"}, {"frequency_cm-1": 195, "symmetry": "B2 (∥ b)", "relative_intensity": 6, "raman_active": true, "kinetic_energy": "O 79%, Ba 18%", "motion": "shifts OH groups"}, {"frequency_cm-1": 201, "symmetry": "A1 (∥ c)", "relative_intensity": 0, "raman_active": true, "kinetic_energy": "O 90%", "motion": "shifts OH groups"}, {"frequency_cm-1": 211, "symmetry": "B1 (∥ a)", "relative_intensity": 5, "raman_active": true, "kinetic_energy": "O 93%", "motion": "shifts OH groups"}, {"frequency_cm-1": 218, "symmetry": "A2", "relative_intensity": null, "raman_active": true, "kinetic_energy": "O 98%", "motion": "shifts OH groups"}, {"frequency_cm-1": 218, "symmetry": "A1 (∥ c)", "relative_intensity": 4, "raman_active": true, "kinetic_energy": "O 92%", "motion": "shifts OH groups"}, {"frequency_cm-1": 229, "symmetry": "A1 (∥ c)", "relative_intensity": 0, "raman_active": true, "kinetic_energy": "O 92%", "motion": "shifts OH groups"}, {"frequency_cm-1": 257, "symmetry": "B2 (∥ b)", "relative_intensity": 0, "raman_active": true, "kinetic_energy": "O 91%", "motion": "shifts OH groups"}, {"frequency_cm-1": 277, "symmetry": "A2", "relative_intensity": null, "raman_active": true, "kinetic_energy": "O 94%", "motion": "shifts OH groups"}, {"frequency_cm-1": 283, "symmetry": "B1 (∥ a)", "relative_intensity": 6, "raman_active": true, "kinetic_energy": "O 90%", "motion": "shifts OH groups"}, {"frequency_cm-1": 305, "symmetry": "B2 (∥ b)", "relative_intensity": 0, "raman_active": true, "kinetic_energy": "O 90%", "motion": "shifts OH groups"}, {"frequency_cm-1": 360, "symmetry": "A1 (∥ c)", "relative_intensity": 0, "raman_active": true, "kinetic_energy": "O 93%"}, {"frequency_cm-1": 378, "symmetry": "B2 (∥ b)", "relative_intensity": 0, "raman_active": true, "kinetic_energy": "O 89%", "motion": "shifts OH groups"}, {"frequency_cm-1": 478, "symmetry": "A2", "relative_intensity": null, "raman_active": true, "kinetic_energy": "H 98%", "motion": "turns OH groups"}, {"frequency_cm-1": 530, "symmetry": "A1 (∥ c)", "relative_intensity": 4, "raman_active": true, "kinetic_energy": "H 96%", "motion": "turns OH groups"}, {"frequency_cm-1": 532, "symmetry": "B1 (∥ a)", "relative_intensity": 2, "raman_active": true, "kinetic_energy": "H 95%", "motion": "turns OH groups"}, {"frequency_cm-1": 541, "symmetry": "B2 (∥ b)", "relative_intensity": 6, "raman_active": true, "kinetic_energy": "H 87%", "motion": "turns OH groups"}, {"frequency_cm-1": 603, "symmetry": "A2", "relative_intensity": null, "raman_active": true, "kinetic_energy": "H 98%", "motion": "turns OH groups"}, {"frequency_cm-1": 615, "symmetry": "B1 (∥ a)", "relative_intensity": 7, "raman_active": true, "kinetic_energy": "H 97%", "motion": "turns OH groups"}, {"frequency_cm-1": 718, "symmetry": "B2 (∥ b)", "relative_intensity": 0, "raman_active": true, "kinetic_energy": "H 97%", "motion": "turns OH groups"}, {"frequency_cm-1": 765, "symmetry": "A1 (∥ c)", "relative_intensity": 0, "raman_active": true, "kinetic_energy": "H 97%", "motion": "turns OH groups"}, {"frequency_cm-1": 804, "symmetry": "B1 (∥ a)", "relative_intensity": 2, "raman_active": true, "kinetic_energy": "H 97%", "motion": "turns H₂O groups"}, {"frequency_cm-1": 819, "symmetry": "A2", "relative_intensity": null, "raman_active": true, "kinetic_energy": "H 97%", "motion": "turns H₂O groups"}, {"frequency_cm-1": 989, "symmetry": "B1 (∥ a)", "relative_intensity": 0, "raman_active": true, "kinetic_energy": "H 100%", "motion": "turns H₂O groups"}, {"frequency_cm-1": 1057, "symmetry": "A2", "relative_intensity": null, "raman_active": true, "kinetic_energy": "H 99%", "motion": "turns H₂O groups"}, {"frequency_cm-1": 1063, "symmetry": "B2 (∥ b)", "relative_intensity": 6, "raman_active": true, "kinetic_energy": "H 95%", "motion": "turns H₂O groups"}, {"frequency_cm-1": 1067, "symmetry": "A1 (∥ c)", "relative_intensity": 4, "raman_active": true, "kinetic_energy": "H 95%", "motion": "turns H₂O groups"}, {"frequency_cm-1": 1736, "symmetry": "B2 (∥ b)", "relative_intensity": 4, "raman_active": true, "kinetic_energy": "H 94%", "motion": "bends H₂O groups"}, {"frequency_cm-1": 1737, "symmetry": "A1 (∥ c)", "relative_intensity": 2, "raman_active": true, "kinetic_energy": "H 94%", "motion": "bends H₂O groups"}, {"frequency_cm-1": 2851, "symmetry": "A2", "relative_intensity": null, "raman_active": true, "kinetic_energy": "H 91%", "motion": "stretches O–H antisymmetrically"}, {"frequency_cm-1": 2852, "symmetry": "B1 (∥ a)", "relative_intensity": 100, "raman_active": true, "kinetic_energy": "H 91%", "motion": "stretches O–H antisymmetrically"}, {"frequency_cm-1": 3023, "symmetry": "A1 (∥ c)", "relative_intensity": 20, "raman_active": true, "kinetic_energy": "H 96%", "motion": "stretches O–H symmetrically"}, {"frequency_cm-1": 3047, "symmetry": "B2 (∥ b)", "relative_intensity": 45, "raman_active": true, "kinetic_energy": "H 96%", "motion": "stretches O–H symmetrically"}, {"frequency_cm-1": 3718, "symmetry": "B2 (∥ b)", "relative_intensity": 6, "raman_active": true, "kinetic_energy": "H 94%", "motion": "stretches O–H"}, {"frequency_cm-1": 3719, "symmetry": "A1 (∥ c)", "relative_intensity": 0, "raman_active": true, "kinetic_energy": "H 94%", "motion": "stretches O–H"}, {"frequency_cm-1": 3754, "symmetry": "A1 (∥ c)", "relative_intensity": 3, "raman_active": true, "kinetic_energy": "H 94%", "motion": "stretches O–H"}, {"frequency_cm-1": 3761, "symmetry": "B2 (∥ b)", "relative_intensity": 0, "raman_active": true, "kinetic_energy": "H 94%", "motion": "stretches O–H"}]}, "structure": {"cell": {"a": 3.914, "b": 6.259, "c": 6.77}, "sites": [["Ba", "2a", 0, 0.1503, 0], ["O", "2a", 0, 0.2925, 0.3934], ["O", "2b", 0.5, 0.0613, 0.7176], ["O", "2b", 0.5, 0.4717, 0.0336], ["H", "2b", 0.5, 0.1916, 0.6407], ["H", "2b", 0.5, 0.4843, 0.1759], ["H", "4c", 0.2004, 0.3732, 0.448]], "relaxed_in": "r²SCAN+rVV10", "starting_structure": "a calculated one from the Materials Project"}, "ground_state": {"method": "r²SCAN+rVV10", "program": "dft", "energy_above_hull_meV_per_atom": 0, "magnetic_order": "none"}, "notes_on_the_results": {"notes": ["The Born charges, as means over directions and each element's atoms, are 2.54 for Ba, −1.52 for O and 0.50 for H. A line's dipole needn't follow from the mean Born charges, since their principal values run from −1.89 to −0.95 for O and from 0.24 to 1.52 for H."]}, "run_times": {"this_property": ["r²SCAN+rVV10 finite-difference Γ-point phonons with their ground state (16 atoms, 54 k-points): 59 s on 16 vCPUs (AMD EPYC).", "r²SCAN DFPT permittivity and Born charges with their ground state (16 atoms, 54 k-points, further k-points of its own for the field's response): 10 s on 16 vCPUs (AMD EPYC).", "Together these used 18 vCPU-minutes."]}}